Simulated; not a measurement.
{"material": "β-Al₁.₂₅Ga₀.₇₅O₃/β-Al₁.₅In₀.₂₅Ga₀.₂₅O₃ on β-Ga₂O₃(010)", "family": "junctions of β-Ga₂O₃'s alloys", "design": {"substrate": "beta-Ga2O3", "face": "010", "first": "beta-Al1.25Ga0.75O3", "second": "beta-Al1.5In0.25Ga0.25O3"}, "junction": "β-Al₁.₂₅Ga₀.₇₅O₃/β-Al₁.₅In₀.₂₅Ga₀.₂₅O₃ on β-Ga₂O₃(010)", "structure": "β-gallia", "substrate": "β-Ga₂O₃", "face": "(010)", "method": {"program": "dft", "version": "0.2.0 for most permittivities and relaxations of superlattices", "settings": "PAW at 520 eV. Each layer is relaxed in r²SCAN as a strained bulk crystal. Its band edges are those of a dielectric-dependent hybrid, which is PBE0 with its share of exact exchange set once to the inverse of the layer's electronic permittivity in r²SCAN. r²SCAN adds the shifts from a finer k-mesh and from spin–orbit coupling. The potentials at the atoms of an r²SCAN superlattice line up the two layers, whose middles are held while the interfaces relax, and the barriers are the mean of its two interfaces'."}, "check_against_measurements": {"summary": "The barrier for electrons was compared with 10 measured junctions of β-(Al,Ga)₂O₃ on β-Ga₂O₃ (Bhuiyan et al., 2020, 2021 and 2023; Wakabayashi et al., 2018), each a valence offset from photoemission plus measured gaps, with up to 52% Al, which was rounded to eighths. Its mean error was 0.07 eV in a value and 0.12 eV in a change between two junctions, but nine of the ten come from one laboratory and are uncertain by 0.15 to 0.2 eV, and four are on (100), which isn't offered here since its calculated value depends by up to 0.2 eV on where the alloy's cell is cut. The barrier for holes, on which the type of alignment rests, failed its check, and the face's effect, alloys with In or more Al, other substrates and the gaps are unchecked.", "properties": {"barrier for electrons": {"bar": "met", "least_change_taken_as_resolved": "0.2 eV"}}, "failed": {"barrier for holes": "an error in a change of 0.133 eV, against a bar of 0.06 and 0.125 for predicting no change"}}, "warnings": "An alloy is one small ordered cell, the interfaces are undoped, and the atoms don't vibrate. Whether a layer could be grown, or would relax its strain, separate or take another structure, is untested.", "definitions": "The barrier for electrons is the second layer's conduction edge less the first's, and that for holes is the first's valence edge less the second's. Of the four methods, the last is the result, and the only one that the check against measurements speaks of. The substrate only sets the lattice in the plane. Strain is positive under tension, against a lattice that in an alloy is interpolated linearly between calculated ones.", "barriers_from_the_first_layer_into_the_second_eV": {"r²SCAN": {"electrons": -0.284, "holes": 0.099}, "HSE06": {"electrons": -0.325, "holes": 0.088}, "dielectric-dependent hybrid": {"electrons": -0.315, "holes": 0.123}, "that hybrid with spin–orbit coupling": {"electrons": -0.315, "holes": 0.123}}, "calculated_alignment": "staggered (type II)", "layers": [{"material": "β-Al₁.₂₅Ga₀.₇₅O₃", "is_an_ordered_model_of_an_alloy": true, "strains_along_the_cell_vectors_in_the_plane_percent": [2.09, 2.33], "principal_strains_in_the_plane_percent": [2.06, 2.43], "strain_along_the_growth_percent": -1.56, "mean_bonds_A": {"Al–O": 1.946, "Al–O in tetrahedra": 1.797, "Ga–O in tetrahedra": 1.852}, "electronic_permittivity_r2scan": 3.28, "share_of_exact_exchange": 0.305, "orbitals_of_the_edges_r2scan": {"valence": {"O 2p": 0.98, "Al 3p": 0.006, "Ga 4p": 0.006}, "conduction": {"O 2s": 0.295, "O 2p": 0.07, "Al 3s": 0.232, "Al 3p": 0.006, "Ga 4s": 0.376, "Ga 4p": 0.022}}, "gap_eV": {"r²SCAN": 3.914, "HSE06": 5.047, "dielectric-dependent hybrid": 6.367, "that hybrid with spin–orbit coupling": 6.367}, "structure_before_relaxing_A": {"symbols": ["O", "O", "O", "O", "O", "O", "O", "O", "O", "O", "O", "O", "Al", "Al", "Al", "Al", "Al", "Ga", "Ga", "Ga"], "cell": [[5.809, 0.0, 0.0], [-2.925066, 11.899769, 0.0], [0.0, 0.0, 2.918885]], "positions": [[0.156354, 1.963462, 0.0], [2.764431, 2.05866, 0.0], [0.04208, 5.902285, 0.0], [2.841854, 5.997484, 0.0], [0.119503, 9.841109, 0.0], [2.72758, 9.936307, 0.0], [4.304387, 0.047599, 1.459442], [1.582036, 3.891225, 1.459442], [4.190113, 3.986423, 1.459442], [-1.306179, 7.913346, 1.459442], [1.301898, 8.008545, 1.459442], [-1.420453, 11.85217, 1.459442], [2.990452, 4.045922, 0.0], [-0.106518, 7.853848, 0.0], [1.356015, 1.903963, 1.459442], [1.527919, 9.995806, 1.459442], [4.354899, 1.070979, 0.0], [-1.470965, 10.82879, 0.0], [-0.008432, 4.878905, 1.459442], [2.892366, 7.020864, 1.459442]]}, "structure_after_relaxing_A": {"symbols": ["O", "O", "O", "O", "O", "O", "O", "O", "O", "O", "O", "O", "Al", "Al", "Al", "Al", "Al", "Ga", "Ga", "Ga"], "cell": [[5.809, 0.0, 0.0], [-2.925066, 11.899769, 0.0], [0.0, 0.0, 2.911936]], "positions": [[0.163925, 1.878439, 0.0], [2.797499, 2.056325, 0.0], [0.053176, 5.965688, 0.0], [2.836162, 5.921722, 0.0], [0.130848, 9.830662, 0.0], [2.664833, 9.999186, 0.0], [4.303023, 0.070143, 1.455968], [1.584389, 3.829642, 1.455968], [4.149592, 4.006646, 1.455968], [-1.25969, 7.895209, 1.455968], [1.298085, 8.052184, 1.455968], [-1.403967, 11.906521, 1.455968], [2.960225, 4.025649, 0.0], [-0.058758, 7.851049, 0.0], [1.377301, 1.873881, 1.455968], [1.480697, 10.052212, 1.455968], [4.361417, 1.082642, 0.0], [-1.487827, 10.809181, 0.0], [-0.015688, 4.853231, 1.455968], [2.904098, 7.037479, 1.455968]]}}, {"material": "β-Al₁.₅In₀.₂₅Ga₀.₂₅O₃", "is_an_ordered_model_of_an_alloy": true, "strains_along_the_cell_vectors_in_the_plane_percent": [1.57, 1.26], "principal_strains_in_the_plane_percent": [1.03, 1.67], "strain_along_the_growth_percent": -0.57, "mean_bonds_A": {"In–O": 2.14, "Al–O": 1.959, "Al–O in tetrahedra": 1.788, "Ga–O in tetrahedra": 1.832}, "electronic_permittivity_r2scan": 3.22, "share_of_exact_exchange": 0.311, "orbitals_of_the_edges_r2scan": {"valence": {"O 2p": 0.979, "Al 3p": 0.013}, "conduction": {"O 2s": 0.271, "O 2p": 0.119, "In 5s": 0.227, "Al 3s": 0.195, "Al 3p": 0.02, "Ga 4s": 0.154, "Ga 4p": 0.01}}, "gap_eV": {"r²SCAN": 3.729, "HSE06": 4.81, "dielectric-dependent hybrid": 6.175, "that hybrid with spin–orbit coupling": 6.176}, "structure_before_relaxing_A": {"symbols": ["O", "O", "O", "O", "O", "O", "O", "O", "O", "O", "O", "O", "In", "Al", "Al", "Al", "Al", "Al", "Ga", "Al"], "cell": [[5.809, 0.0, 0.0], [-2.925066, 11.899769, 0.0], [0.0, 0.0, 2.964996]], "positions": [[0.156354, 1.963462, 0.0], [2.764431, 2.05866, 0.0], [0.04208, 5.902285, 0.0], [2.841854, 5.997484, 0.0], [0.119503, 9.841109, 0.0], [2.72758, 9.936307, 0.0], [4.304387, 0.047599, 1.482498], [1.582036, 3.891225, 1.482498], [4.190113, 3.986423, 1.482498], [-1.306179, 7.913346, 1.482498], [1.301898, 8.008545, 1.482498], [-1.420453, 11.85217, 1.482498], [2.990452, 4.045922, 0.0], [-0.106518, 7.853848, 0.0], [1.356015, 1.903963, 1.482498], [1.527919, 9.995806, 1.482498], [4.354899, 1.070979, 0.0], [-1.470965, 10.82879, 0.0], [-0.008432, 4.878905, 1.482498], [2.892366, 7.020864, 1.482498]]}, "structure_after_relaxing_A": {"symbols": ["O", "O", "O", "O", "O", "O", "O", "O", "O", "O", "O", "O", "In", "Al", "Al", "Al", "Al", "Al", "Ga", "Al"], "cell": [[5.809, 0.0, 0.0], [-2.925066, 11.899769, 0.0], [0.0, 0.0, 2.971924]], "positions": [[0.13476, 1.704797, -0.0], [2.718305, 1.854453, 0.0], [0.120768, 6.057026, 0.0], [2.886098, 6.268058, 0.0], [0.092887, 9.857814, -0.0], [2.696955, 10.00738, 0.0], [4.272882, 0.004858, 1.485962], [1.425205, 3.748641, 1.485962], [4.359818, 3.965542, 1.485962], [-1.239926, 7.943781, 1.485962], [1.340936, 8.121024, 1.485962], [-1.448639, 11.724674, 1.485962], [2.936573, 4.087418, 0.0], [-0.048732, 7.940685, -0.0], [1.30665, 1.702441, 1.485962], [1.496488, 10.046925, 1.485962], [4.316348, 0.968575, 0.0], [-1.495926, 10.773087, 0.0], [0.032327, 4.988438, 1.485962], [2.935563, 7.232073, 1.485962]]}}], "superlattice": {"thicknesses_A": {"β-Al₁.₂₅Ga₀.₇₅O₃": 10.2, "β-Al₁.₅In₀.₂₅Ga₀.₂₅O₃": 10.4}, "atoms_held": [2, 5, 9, 12, 16, 19, 22, 25, 29, 32, 36, 39, 44, 47, 50, 53, 58, 61, 64, 67, 71, 74, 78, 81, 85, 88, 93, 96, 100, 103, 107, 110, 113, 116, 121, 124, 127, 130, 135, 138], "structure_before_relaxing_A": {"symbols": ["O", "O", "O", "O", "O", "O", "O", "O", "O", "O", "O", "O", "O", "O", "O", "O", "O", "O", "O", "O", "O", "O", "O", "O", "O", "O", "O", "O", "O", "O", "O", "O", "O", "O", "O", "O", "O", "O", "O", "O", "O", "O", "Al", "Al", "Al", "Al", "Al", "Al", "Al", "Al", "Al", "Al", "Al", "Al", "Al", "Al", "Al", "Al", "Al", "Al", "Ga", "Ga", "Ga", "Ga", "Ga", "Ga", "Ga", "Ga", "Ga", "Ga", "O", "O", "O", "O", "O", "O", "O", "O", "O", "O", "O", "O", "O", "O", "O", "O", "O", "O", "O", "O", "O", "O", "O", "O", "O", "O", "O", "O", "O", "O", "O", "O", "O", "O", "O", "O", "O", "O", "O", "O", "O", "O", "In", "In", "In", "Al", "Al", "Al", "Al", "Al", "Al", "Al", "Al", "Al", "Al", "Al", "Al", "Al", "Al", "Al", "Al", "Al", "Al", "Ga", "Ga", "Ga", "Ga", "Al", "Al", "Al"], "cell": [[5.809, 0.0, 0.0], [-2.925066, 11.899769, 0.0], [0.0, 0.0, 20.59351]], "positions": [[0.163925, 1.878439, 0.0], [0.163925, 1.878439, 2.911936], [0.163925, 1.878439, 5.823872], [0.163925, 1.878439, 8.735808], [2.797499, 2.056325, 2.911936], [2.797499, 2.056325, 5.823872], [2.797499, 2.056325, 8.735808], [0.053176, 5.965688, 0.0], [0.053176, 5.965688, 2.911936], [0.053176, 5.965688, 5.823872], [0.053176, 5.965688, 8.735808], [2.836162, 5.921722, 2.911936], [2.836162, 5.921722, 5.823872], [2.836162, 5.921722, 8.735808], [0.130848, 9.830662, 0.0], [0.130848, 9.830662, 2.911936], [0.130848, 9.830662, 5.823872], [0.130848, 9.830662, 8.735808], [2.664833, 9.999186, 2.911936], [2.664833, 9.999186, 5.823872], [2.664833, 9.999186, 8.735808], [4.303023, 0.070143, 1.455968], [4.303023, 0.070143, 4.367904], [4.303023, 0.070143, 7.27984], [1.584389, 3.829642, 1.455968], [1.584389, 3.829642, 4.367904], [1.584389, 3.829642, 7.27984], [1.584389, 3.829642, 10.191776], [4.149592, 4.006646, 1.455968], [4.149592, 4.006646, 4.367904], [4.149592, 4.006646, 7.27984], [-1.25969, 7.895209, 1.455968], [-1.25969, 7.895209, 4.367904], [-1.25969, 7.895209, 7.27984], [-1.25969, 7.895209, 10.191776], [1.298085, 8.052184, 1.455968], [1.298085, 8.052184, 4.367904], [1.298085, 8.052184, 7.27984], [1.521099, 0.006752, 1.455968], [1.521099, 0.006752, 4.367904], [1.521099, 0.006752, 7.27984], [1.521099, 0.006752, 10.191776], [2.960225, 4.025649, 0.0], [2.960225, 4.025649, 2.911936], [2.960225, 4.025649, 5.823872], [2.960225, 4.025649, 8.735808], [-0.058758, 7.851049, 2.911936], [-0.058758, 7.851049, 5.823872], [-0.058758, 7.851049, 8.735808], [1.377301, 1.873881, 1.455968], [1.377301, 1.873881, 4.367904], [1.377301, 1.873881, 7.27984], [1.480697, 10.052212, 1.455968], [1.480697, 10.052212, 4.367904], [1.480697, 10.052212, 7.27984], [1.480697, 10.052212, 10.191776], [4.361417, 1.082642, 0.0], [4.361417, 1.082642, 2.911936], [4.361417, 1.082642, 5.823872], [4.361417, 1.082642, 8.735808], [-1.487827, 10.809181, 2.911936], [-1.487827, 10.809181, 5.823872], [-1.487827, 10.809181, 8.735808], [-0.015688, 4.853231, 1.455968], [-0.015688, 4.853231, 4.367904], [-0.015688, 4.853231, 7.27984], [2.904098, 7.037479, 1.455968], [2.904098, 7.037479, 4.367904], [2.904098, 7.037479, 7.27984], [2.904098, 7.037479, 10.191776], [0.13476, 1.704797, 11.677738], [0.13476, 1.704797, 14.649662], [0.13476, 1.704797, 17.621586], [2.718305, 1.854453, 11.677738], [2.718305, 1.854453, 14.649662], [2.718305, 1.854453, 17.621586], [2.718305, 1.854453, 0.0], [0.120768, 6.057026, 11.677738], [0.120768, 6.057026, 14.649662], [0.120768, 6.057026, 17.621586], [2.886098, 6.268058, 11.677738], [2.886098, 6.268058, 14.649662], [2.886098, 6.268058, 17.621586], [2.886098, 6.268058, 0.0], [0.092887, 9.857814, 11.677738], [0.092887, 9.857814, 14.649662], [0.092887, 9.857814, 17.621586], [2.696955, 10.00738, 11.677738], [2.696955, 10.00738, 14.649662], [2.696955, 10.00738, 17.621586], [2.696955, 10.00738, 0.0], [4.272882, 0.004858, 10.191776], [4.272882, 0.004858, 13.1637], [4.272882, 0.004858, 16.135624], [4.272882, 0.004858, 19.107548], [1.425205, 3.748641, 13.1637], [1.425205, 3.748641, 16.135624], [1.425205, 3.748641, 19.107548], [4.359818, 3.965542, 10.191776], [4.359818, 3.965542, 13.1637], [4.359818, 3.965542, 16.135624], [4.359818, 3.965542, 19.107548], [-1.239926, 7.943781, 13.1637], [-1.239926, 7.943781, 16.135624], [-1.239926, 7.943781, 19.107548], [1.340936, 8.121024, 10.191776], [1.340936, 8.121024, 13.1637], [1.340936, 8.121024, 16.135624], [1.340936, 8.121024, 19.107548], [-1.448639, 11.724674, 13.1637], [-1.448639, 11.724674, 16.135624], [-1.448639, 11.724674, 19.107548], [2.936573, 4.087418, 11.677738], [2.936573, 4.087418, 14.649662], [2.936573, 4.087418, 17.621586], [-0.048732, 7.940685, 11.677738], [-0.048732, 7.940685, 14.649662], [-0.048732, 7.940685, 17.621586], [-0.048732, 7.940685, 0.0], [1.30665, 1.702441, 10.191776], [1.30665, 1.702441, 13.1637], [1.30665, 1.702441, 16.135624], [1.30665, 1.702441, 19.107548], [1.496488, 10.046925, 13.1637], [1.496488, 10.046925, 16.135624], [1.496488, 10.046925, 19.107548], [4.316348, 0.968575, 11.677738], [4.316348, 0.968575, 14.649662], [4.316348, 0.968575, 17.621586], [-1.495926, 10.773087, 11.677738], [-1.495926, 10.773087, 14.649662], [-1.495926, 10.773087, 17.621586], [-1.495926, 10.773087, 0.0], [0.032327, 4.988438, 10.191776], [0.032327, 4.988438, 13.1637], [0.032327, 4.988438, 16.135624], [0.032327, 4.988438, 19.107548], [2.935563, 7.232073, 13.1637], [2.935563, 7.232073, 16.135624], [2.935563, 7.232073, 19.107548]]}, "structure_after_relaxing_A": {"symbols": ["O", "O", "O", "O", "O", "O", "O", "O", "O", "O", "O", "O", "O", "O", "O", "O", "O", "O", "O", "O", "O", "O", "O", "O", "O", "O", "O", "O", "O", "O", "O", "O", "O", "O", "O", "O", "O", "O", "O", "O", "O", "O", "Al", "Al", "Al", "Al", "Al", "Al", "Al", "Al", "Al", "Al", "Al", "Al", "Al", "Al", "Al", "Al", "Al", "Al", "Ga", "Ga", "Ga", "Ga", "Ga", "Ga", "Ga", "Ga", "Ga", "Ga", "O", "O", "O", "O", "O", "O", "O", "O", "O", "O", "O", "O", "O", "O", "O", "O", "O", "O", "O", "O", "O", "O", "O", "O", "O", "O", "O", "O", "O", "O", "O", "O", "O", "O", "O", "O", "O", "O", "O", "O", "O", "O", "In", "In", "In", "Al", "Al", "Al", "Al", "Al", "Al", "Al", "Al", "Al", "Al", "Al", "Al", "Al", "Al", "Al", "Al", "Al", "Al", "Ga", "Ga", "Ga", "Ga", "Al", "Al", "Al"], "cell": [[5.809, 0.0, 0.0], [-2.925066, 11.899769, 0.0], [0.0, 0.0, 20.59351]], "positions": [[0.166042, 1.796096, -0.026055], [0.173947, 1.852639, 2.890978], [0.163925, 1.878439, 5.823872], [0.169471, 1.8002, 8.744455], [2.796486, 2.046849, 2.89819], [2.797499, 2.056325, 5.823872], [2.793724, 2.022988, 8.732216], [0.075822, 6.014657, 0.014464], [0.051994, 5.970832, 2.913981], [0.053176, 5.965688, 5.823872], [0.076173, 6.015077, 8.711425], [2.824871, 5.933223, 2.891162], [2.836162, 5.921722, 5.823872], [2.83781, 5.944669, 8.784012], [0.083683, 9.849132, -0.019085], [0.12896, 9.830535, 2.910903], [0.130848, 9.830662, 5.823872], [0.131988, 9.835001, 8.728829], [2.663173, 10.009139, 2.907159], [2.664833, 9.999186, 5.823872], [2.65927, 9.987316, 8.745152], [4.291477, 0.058373, 1.44853], [4.303023, 0.070143, 4.367904], [4.30127, 0.061635, 7.273342], [1.577631, 3.832046, 1.451156], [1.584389, 3.829642, 4.367904], [1.582675, 3.827723, 7.270587], [1.517111, 3.783948, 10.066899], [4.135282, 4.036092, 1.476304], [4.149592, 4.006646, 4.367904], [4.150435, 4.015938, 7.247148], [-1.268028, 7.899211, 1.447864], [-1.25969, 7.895209, 4.367904], [-1.265928, 7.900933, 7.278469], [-1.236426, 7.938318, 10.198511], [1.29927, 8.073775, 1.436796], [1.298085, 8.052184, 4.367904], [1.300696, 8.056885, 7.278344], [1.518787, -0.055136, 1.374767], [1.521099, 0.006752, 4.367904], [1.523434, -0.013005, 7.29483], [1.494406, -0.087107, 10.277296], [2.942219, 4.027999, 0.04488], [2.951433, 4.028976, 2.921441], [2.960225, 4.025649, 5.823872], [2.95275, 4.00907, 8.672378], [-0.064736, 7.861967, 2.906754], [-0.058758, 7.851049, 5.823872], [-0.055858, 7.887272, 8.729555], [1.382026, 1.828165, 1.428172], [1.377301, 1.873881, 4.367904], [1.376665, 1.846812, 7.288505], [1.489594, 10.052324, 1.435804], [1.480697, 10.052212, 4.367904], [1.481416, 10.05184, 7.279584], [1.484263, 10.052209, 10.218645], [4.348646, 1.047432, -0.023564], [4.362204, 1.070009, 2.903092], [4.361417, 1.082642, 5.823872], [4.352255, 1.051934, 8.742269], [-1.486593, 10.816422, 2.891203], [-1.487827, 10.809181, 5.823872], [-1.493665, 10.793111, 8.760546], [-0.02237, 4.871338, 1.451188], [-0.015688, 4.853231, 4.367904], [-0.016804, 4.865077, 7.281565], [2.896168, 7.034041, 1.415241], [2.904098, 7.037479, 4.367904], [2.901896, 7.033856, 7.291845], [2.914078, 7.131245, 10.207029], [0.132096, 1.774359, 11.686423], [0.13476, 1.704797, 14.649662], [0.135541, 1.748686, 17.625685], [2.730381, 1.877089, 11.687767], [2.718305, 1.854453, 14.649662], [2.724895, 1.869526, 17.620218], [2.788195, 2.020095, -0.013942], [0.082362, 6.003689, 11.648932], [0.120768, 6.057026, 14.649662], [0.08583, 6.004133, 17.660058], [2.868341, 6.195888, 11.781517], [2.886098, 6.268058, 14.649662], [2.870126, 6.237782, 17.582432], [2.838191, 5.991674, -0.119524], [0.089717, 9.860705, 11.67875], [0.092887, 9.857814, 14.649662], [0.085228, 9.844805, 17.640646], [2.696569, 10.018247, 11.684812], [2.696955, 10.00738, 14.649662], [2.692012, 10.021962, 17.62344], [2.698814, 10.032849, -0.021376], [4.285686, 0.036121, 10.196572], [4.277464, 0.009892, 13.161107], [4.272882, 0.004858, 16.135624], [4.277207, 0.031965, 19.113215], [1.444188, 3.747279, 13.145372], [1.425205, 3.748641, 16.135624], [1.512241, 3.785692, 19.239086], [4.258669, 3.980992, 9.993062], [4.364674, 3.947384, 13.150435], [4.359818, 3.965542, 16.135624], [4.244592, 3.987036, 19.308375], [-1.238835, 7.94526, 13.162922], [-1.239926, 7.943781, 16.135624], [-1.27726, 7.893736, 19.113009], [1.293846, 8.098292, 10.21213], [1.336042, 8.119526, 13.160859], [1.340936, 8.121024, 16.135624], [1.340133, 8.082341, 19.112852], [-1.450985, 11.741729, 13.17803], [-1.448639, 11.724674, 16.135624], [-1.434874, 11.769194, 19.087131], [2.974254, 4.072673, 11.622331], [2.936573, 4.087418, 14.649662], [2.958263, 4.084679, 17.6739], [-0.053271, 7.91213, 11.681496], [-0.048732, 7.940685, 14.649662], [-0.063433, 7.909749, 17.638105], [-0.068686, 7.890808, -0.015925], [1.33811, 1.783089, 10.217693], [1.311899, 1.730333, 13.174464], [1.30665, 1.702441, 16.135624], [1.341652, 1.762859, 19.100781], [1.493259, 10.048688, 13.163895], [1.496488, 10.046925, 16.135624], [1.492997, 10.044649, 19.104788], [4.330349, 0.990307, 11.686997], [4.316348, 0.968575, 14.649662], [4.325987, 0.97792, 17.619471], [-1.494769, 10.784667, 11.703696], [-1.495926, 10.773087, 14.649662], [-1.49533, 10.780052, 17.62314], [-1.491643, 10.797122, -0.03886], [0.016052, 4.910921, 10.160379], [0.041342, 4.972558, 13.163428], [0.032327, 4.988438, 16.135624], [0.007775, 4.912912, 19.155137], [2.934729, 7.237207, 13.188213], [2.935563, 7.232073, 16.135624], [2.911481, 7.125884, 19.101353]]}}, "run_times": ["r²SCAN relaxation of a strained layer in the DFT code (20 atoms): 55 s on 16 vCPUs (AMD EPYC).", "r²SCAN bands and permittivity of a strained layer in the DFT code (20 atoms): 262 s on 16 vCPUs (AMD EPYC).", "r²SCAN, HSE06, dielectric-dependent hybrid and spin–orbit levels of a strained layer in the DFT code (20 atoms): 74 s on 16 vCPUs (AMD EPYC).", "r²SCAN relaxation of a strained layer in the DFT code (20 atoms): 49 s on 16 vCPUs (Intel Xeon).", "r²SCAN bands and permittivity of a strained layer in the DFT code (20 atoms): 80 s on 16 vCPUs (AMD EPYC).", "r²SCAN, HSE06, dielectric-dependent hybrid and spin–orbit levels of a strained layer in the DFT code (20 atoms): 96 s on 16 vCPUs (Intel Xeon).", "r²SCAN relaxation of the superlattice (140 atoms): 68 s on 16 vCPUs (AMD EPYC)."]}